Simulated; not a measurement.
{"formula": "Fe6GaAl", "space_group": "P4/mmm", "property": "surface energy and work function", "of": {"face": "(1 0 0)", "terminations": ["4 Fe, with Fe2GaAl at 1.83 Å beneath it as cut", "Fe2GaAl, with 4 Fe at 1.83 Å beneath it as cut"]}, "method": {"name": "r²SCAN on a slab", "program": "dft", "known_error": "In our r²SCAN tests on four faces of Fe and Ni, work functions were 0.25 to 1.0 eV too low, and Fe's mean surface energy matched measurement; other magnets' are untested."}, "notes": ["The slab was started in the crystal's magnetic order, and no other was tried at the face.", "The surface stress is rough: in our test on one face of a metal, it went from 0.8 to 1.9 N/m with the mesh and the thickness.", "The moments are sizes, for each element's outermost atoms, however deep those lie. Each is within a sphere whose radius is about 0.4 of its atom's shortest bond, so a change in that bond at the face changes the value by that alone.", "The slab's two sides differ, so its energy and stress are their means, and any pair of numbers is in the order of the terminations.", "The slab is bare and stoichiometric. A learned potential (PET-OMat) chose its cut and starting positions, from which r²SCAN relaxed it, with its middle held. A reconstruction may have been missed, and no other thickness was tried.", "The remaining notes are on the crystal's structure and ground state.", "r²SCAN puts the magnetic metals Cr, Fe and Co too low in energy beside many of their compounds, so one that has been made can seem unstable, most of all where that element is among its competing phases.", "r²SCAN can give a metal moments that are too large, or that the real one lacks, and can choose the wrong order."], "values": {"mean_surface_energy_J_per_m2": 2.28, "work_function_eV": [4.57, 4.59], "mean_tensile_surface_stress_averaged_over_directions_N_per_m": 2.1, "outer_atoms_move_out_from_slab_middle_A": [{"Fe": {"least": -0.09, "greatest": 0.03}}, {"Fe": -0.07, "Ga": 0.11, "Al": 0.09}], "moment_within_spheres_of_topmost_atoms_μB": [{"Fe": 2.98}, {"Fe": 2.8}], "their_moment_within_spheres_in_the_crystal_μB": [{"Fe": 2.59}, {"Fe": 2.59}]}, "structure": {"cell": {"a": 3.658, "c": 7.22}, "sites": [["Fe", "1a", 0, 0, 0], ["Fe", "1b", 0, 0, 0.5], ["Fe", "4i", 0, 0.5, 0.2502], ["Ga", "1c", 0.5, 0.5, 0], ["Al", "1d", 0.5, 0.5, 0.5]], "relaxed_in": "r²SCAN", "starting_structure": "a guess, made by putting other elements into another crystal's structure, and relaxing or resizing it with learned potentials", "slab": {"atoms": 24, "thickness_A": 11.0, "surface_cell": {"a": 3.66, "b": 7.22, "gamma": 90.0}}}, "ground_state": {"method": "r²SCAN", "program": "dft", "energy_above_hull_meV_per_atom": 7, "magnetic_order": "ferromagnetic"}, "notes_on_the_results": {"notes": ["The cut breaks 30.3 Fe–Fe (2.57 to 2.59 Å), 15.1 Fe–Al (2.57 to 2.59 Å) and 15.1 Fe–Ga (2.57 to 2.59 Å) bonds per nm², for the two new faces together."]}, "run_times": {"this_property": ["The learned potential PET-OMat, first guess at the structure, which DFT may not use (8 atoms): 10 s on 4 vCPUs (AMD EPYC).", "The learned potential PET-OMat, screening and relaxations of candidate slabs, 3 runs (at most 96 atoms): from 24 s (1 face) to 2.4 min (13 faces) on 16 vCPUs (AMD EPYC), summing to 3.4 min.", "r²SCAN relaxation in a fixed cell, 3 runs (spin-polarised, cell with vacuum): from 36 s (16 atoms, 100 k-points, 6 steps) to 91 s (24 atoms, 50 k-points, 6 steps) on 16 vCPUs (AMD EPYC), summing to 3.6 min.", "r²SCAN single point, 6 runs (spin-polarised): from 14 s (8 atoms, 2,025 k-points) to 1.9 min (40 atoms, 77 k-points, cell with vacuum) on 16 vCPUs (AMD EPYC), summing to 5.5 min.", "Together these used 3.4 vCPU-hours.", "These runs were for 3 cuts of its faces together."]}}